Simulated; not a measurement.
{"formula": "YGeSb", "space_group": "Cmcm", "property": "electric field gradients and quadrupole couplings", "method": {"name": "r²SCAN", "program": "dft", "known_error": "In our tests on 74 crystals, 83 quadrupole couplings of various elements lay typically 10% from the measured ones, and within 25% four times in five, though small ones can be far off."}, "notes": ["The gradients are for atoms at rest. Vzz is the tensor's principal value of largest size. A coupling is the size of eQVzz/h, for the isotope's tabulated quadrupole moment Q (Stone, IAEA, INDC(NDS)-0833, 2021).", "Spin–orbit coupling is left out, which can move the gradients at and beside Sb. In our tests it moved some heavy elements' by next to nothing, and Bi's in Bi₂Se₃ by over half."], "caution": "Some of these results are doubtful; see the notes after them.", "values": {"sites": {"Y": {"Vzz_1e21_V_per_m2": -2.22, "asymmetry": 0.27}, "Ge": {"Vzz_1e21_V_per_m2": -9.44, "asymmetry": 0.22, "isotope": "73Ge", "quadrupole_coupling_size_MHz": 44.7, "highest_NQR_line_MHz": 7.42}, "Sb": {"Vzz_1e21_V_per_m2": -31.9, "asymmetry": 0.18, "Vzz_axis": "along b", "isotope": "121Sb", "quadrupole_coupling_size_MHz": 419, "highest_NQR_line_MHz": 125}}}, "structure": {"cell": {"a": 4.318, "b": 16.529, "c": 4.065}, "sites": [["Y", "4c", 0, 0.1, 0.25], ["Ge", "4c", 0, 0.4512, 0.25], ["Sb", "4c", 0, 0.7479, 0.25]], "relaxed_in": "r²SCAN", "starting_structure": "a calculated one from the Alexandria database"}, "ground_state": {"method": "r²SCAN", "program": "dft", "energy_above_hull_meV_per_atom": 142, "magnetic_order": "none"}, "notes_on_the_results": {"notes": ["By Löwdin's projections, Sb's p orbital along the axis of Vzz holds 1.37 electrons, and the two across it 1.02 each on average. These counts move charge from anions to cations, so they compare only between sites with like neighbours, and to about 0.03 electron. In our tests such counts followed large changes of a gradient, but not always those of about 10%.", "At Y and Ge, a coarser mesh of k-points may change the gradient by up to a quarter, or by 0.04 × 10²¹ V/m² where it is small."]}, "run_times": {"this_property": ["r²SCAN single point with electric field gradients (6 atoms, 2,880 k-points): 14 s on 16 vCPUs (AMD EPYC).", "r²SCAN single point with electric field gradients (6 atoms, 1,296 k-points): 25 s on 4 vCPUs (AMD EPYC).", "r²SCAN single point (6 atoms, 576 k-points): 18 s on 4 vCPUs (AMD EPYC).", "Together these used 6.6 vCPU-minutes."]}}